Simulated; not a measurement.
{"formula": "KNaHgI4", "space_group": "P2_1/m", "property": "orbital make-up of the electronic states", "method": {"name": "r²SCAN+rVV10, with Löwdin's projections of the states", "program": "our DFT code", "known_error": "In our tests on 61 crystals, our DFT code and VASP agreed within 0.05 eV on a centre and 1 point on a share nine times in ten, but another choice of orbitals often changes a share by 10 to 60% of itself, and typically moves a centre by 0.1 eV, or by 0.3 for an early metal's d and 0.7 for a metal's p."}, "notes": ["Our DFT code projects the states on free atoms' orbitals, made orthogonal by Löwdin's method, and our own script averages over energy, so counts and shares are approximate.", "A shell's centre is the mean energy of the middle 80% of its filled states, over all its element's atoms, and its marks are the means around their 10% and 90% points. Its count includes its share of the bonds, so a formally empty shell has one too.", "Energies are from the valence-band top, and states are counted down to −17 eV. A shell may have gaps between its marks, so its centre is a mean and needn't be a level. Weight in a distant band can pull a mark far out, and the centre too.", "The shares of the highest filled and the lowest empty state are means over any states that are degenerate with them. Those within 0.3 eV can differ, since a flatter band nearby can outweigh that state.", "These states are calculated without spin–orbit coupling, which would split Hg 5d and I 5p.", "The remaining notes are on the crystal's structure and ground state.", "The gap of a halide in r²SCAN+rVV10 is typically 25 to 35% too narrow, by our tests.", "With spin–orbit coupling a gap in r²SCAN+rVV10 is usually too narrow, so it needn't be nearer the real one than the gap without."], "caution": "Some of these results are doubtful; see the notes after them.", "structure": {"cell": {"a": 7.61, "b": 8.162, "c": 9.209, "beta": 105.99}, "sites": [["K", "2e", 0.1967, 0.25, 0.0442], ["Na", "2e", 0.232, 0.25, 0.5659], ["Hg", "2e", 0.7649, 0.25, 0.6733], ["I", "2e", 0.5279, 0.25, 0.3847], ["I", "2e", 0.5721, 0.25, 0.8914], ["I", "4f", 0.0217, 0.5108, 0.7306]], "relaxed_in": "r²SCAN+rVV10", "starting_structure": "a calculated one from the Alexandria database"}, "values": {"filled_shells": {"K 3p": {"electrons_per_atom": 6.0, "centre_eV": -13.15, "lower_mark_eV": -13.2, "upper_mark_eV": -13.1}, "Hg 5d": {"electrons_per_atom": 10.0, "centre_eV": -6.13, "lower_mark_eV": -6.2, "upper_mark_eV": -5.4}, "I 5p": {"electrons_per_atom": 5.6, "centre_eV": -1.28, "lower_mark_eV": -3.0, "upper_mark_eV": -0.4}}, "shares_within_0.3_eV_of_the_valence_band_top_percent": {"I 5p": 96, "Hg 5d": 3, "the rest": 1}, "shares_within_0.3_eV_of_the_conduction_band_bottom_percent": {"I 5p": 41, "the rest": 59}, "shares_of_the_highest_filled_state_percent": {"I 5p": 96, "Hg 5d": 3, "the rest": 1}, "shares_of_the_lowest_empty_state_percent": {"I 5p": 37, "the rest": 63}}, "ground_state": {"method": "r²SCAN+rVV10", "program": "our DFT code", "energy_above_hull_meV_per_atom": 38, "magnetic_order": "none"}, "notes_on_the_results": {"notes": ["The highest energy at which K 3p holds most of the states is −13.09 eV, and the next band begins 0.95 eV above that.", "The rest of the states lies in shells that aren't named, such as most elements' outer s, or in no orbital, as between the atoms. At the conduction-band bottom it is so large that the named shells are a poor description. Most metals' empty p shells aren't projected on, so their neighbours' counts and shares take in part of that weight."]}, "run_times": {"this_property": ["Our DFT code, r²SCAN+rVV10 single point with density of states (14 atoms, 36 k-points, 392-point k-mesh for the density of states): 64 s on 16 vCPUs (Intel Xeon)."]}}